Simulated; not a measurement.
{"formula": "CeNiGa6", "space_group": "P4/mmm", "property": "a calculation that gave no result", "of": {"calculation": "magnetocrystalline anisotropy", "settings": {"functional": "r2SCAN", "self-consistent": false}}, "method": {"name": "magnetocrystalline anisotropy, for the crystal as relaxed in r²SCAN", "program": "dft"}, "notes": ["The remaining notes are on the crystal's structure and ground state.", "r²SCAN leaves the 4f electron of trivalent Ce at the Fermi level, which can make an insulator a metal. A partly filled 4f shell has several states in r²SCAN, and a calculation can end in one that is up to 0.1 eV per atom above the lowest.", "r²SCAN can give a metal moments that are too large, or that the real one lacks, and can choose the wrong order."], "caution": "The crystal's structure or ground state is in some doubt; see the notes after the results.", "structure": {"cell": {"a": 4.253, "c": 7.821}, "sites": [["Ce", "1a", 0, 0, 0], ["Ni", "1b", 0, 0, 0.5], ["Ga", "2h", 0.5, 0.5, 0.1527], ["Ga", "4i", 0, 0.5, 0.3362]], "relaxed_in": "r²SCAN", "starting_structure": "a calculated one from the Materials Project"}, "ground_state": {"method": "r²SCAN", "program": "dft", "energy_above_hull_meV_per_atom": 0, "magnetic_order": "antiferromagnetic", "kind_of_order_is_decided_in_this_method": false}, "notes_on_the_results": {"notes": ["The anisotropy is not settled, since the spins' response to spin–orbit coupling could not be solved.", "The remaining notes are on the crystal's structure and ground state.", "The magnetic order is undecided, since the states that were compared may fill their orbitals differently."]}, "run_times": {"this_calculation": ["r²SCAN single point with force-theorem magnetic anisotropy, stopped by an error (16 atoms, 180 k-points, spin-polarised): 2.9 min on 16 vCPUs (Intel Xeon)."]}}